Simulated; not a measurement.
{"formula": "Ti2MoRh", "space_group": "P4/mmm", "property": "orbital make-up of the electronic states", "method": {"name": "r²SCAN, with Löwdin's projections of the states", "program": "our DFT code", "known_error": "In our tests on 61 crystals, our DFT code and VASP agreed within 0.05 eV on a centre and 1 point on a share nine times in ten, but another choice of orbitals often changes a share by 10 to 60% of itself, and typically moves a centre by 0.1 eV, or by 0.3 for an early metal's d and 0.7 for a metal's p."}, "notes": ["Our DFT code projects the states on free atoms' orbitals, made orthogonal by Löwdin's method, and our own script averages over energy, so counts and shares are approximate.", "A shell's centre is the mean energy of the middle 80% of its filled states, over all its element's atoms, and its marks are the means around their 10% and 90% points. Its count includes its share of the bonds, so a formally empty shell has one too.", "Energies are from the Fermi level, and states are counted down to −12 eV, or −17 for Ti 3d and Mo 4d. A shell may have gaps between its marks, so its centre is a mean and needn't be a level. Weight in a distant band can pull a mark far out, and the centre too.", "Densities of states are of both spins, and are converged to about 5%, except beside narrow peaks and in dips. Those at the Fermi level are averaged over about 0.1 eV, so beside a steep edge they take in its tail.", "The rest of the states lies in shells that aren't named, such as most elements' outer s, or in no orbital, as between the atoms. Most metals' empty p shells aren't projected on, so their neighbours' counts and shares take in part of that weight."], "structure": {"cell": {"a": 4.416, "c": 3.086}, "sites": [["Ti", "2e", 0, 0.5, 0.5], ["Mo", "1a", 0, 0, 0], ["Rh", "1c", 0.5, 0.5, 0]], "relaxed_in": "r²SCAN", "starting_structure": "a calculated one from the Open Quantum Materials Database"}, "values": {"filled_shells": {"Ti 3d": {"electrons_per_atom": 2.8, "centre_eV": -1.89, "lower_mark_eV": -4.0, "upper_mark_eV": -0.4}, "Mo 4d": {"electrons_per_atom": 5.5, "centre_eV": -1.73, "lower_mark_eV": -3.8, "upper_mark_eV": -0.4}, "Rh 4d": {"electrons_per_atom": 8.3, "centre_eV": -3.25, "lower_mark_eV": -4.3, "upper_mark_eV": -1.7}}, "states_at_the_fermi_level_per_eV_per_atom": 0.61, "mean_states_per_eV_per_atom_in_ranges_from_the_fermi_level": {"−1.5 to 0 eV": 1.11, "−0.3 to 0 eV": 0.75, "0 to 0.3 eV": 0.51, "0 to 1.5 eV": 0.79}, "shares_at_the_fermi_level_percent": {"Ti 3d": 37, "Mo 4d": 36, "Rh 4d": 10, "the rest": 17}, "states_at_the_fermi_level_per_eV_per_atom_of_its_element": {"Ti 3d": 0.45, "Mo 4d": 0.88, "Rh 4d": 0.25}}, "ground_state": {"method": "r²SCAN", "program": "our DFT code", "energy_above_hull_meV_per_atom": 16, "magnetic_order": "none"}, "notes_on_the_results": {"notes": ["Within 1.5 eV of the Fermi level the density of states, per eV and atom and averaged over about 0.1 eV, is highest (1.61) at −0.50 eV. Within 1.5 eV of the Fermi level it is lowest (0.44) at +0.40 eV.", "The remaining notes are on the crystal's structure and ground state.", "An estimate puts this formula's other structure higher. It rests on a stored DFT result in VASP's r²SCAN, shifted by a fit to the scale of our DFT code's r²SCAN. Only the shift depends on a structure that a learned potential relaxed."]}, "run_times": {"this_property": ["Our DFT code, r²SCAN single point with density of states (4 atoms, 768 k-points, 4,725-point k-mesh for the density of states): 24 s on 4 vCPUs (AMD EPYC)."]}}